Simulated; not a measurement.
{"formula": "TmMo2SbO9", "space_group": "C2/c", "property": "relaxed structure and formation energy", "method": {"name": "r²SCAN", "program": "our DFT code", "known_error": "On compounds of trivalent lanthanides with 4f in the core in our tests, it missed measured volumes by 1.5% and five formation enthalpies by 0.1 eV per atom on average. Its competing phases and elements may have used any of our builds. Put on one zero, their energies agreed within 0.13 meV per atom in nine of ten, but about one magnetic run in fifty ended in another state."}, "notes": ["A learned potential took the relaxation's first steps, and DFT finished it. No distortion of lower symmetry was looked for, except any that an order of spins or orbitals brings, so the crystal may be unstable against one.", "The values with spin–orbit coupling rest on a further run, with no atom moved. All the others leave it out.", "The hull is built from a list of measured and predicted phases of these elements, in the same method. Most of those were relaxed by a learned potential and then loosely by DFT, which in a few left the potential's cell as it was.", "A label such as Tm1 counts that element's sites, in the structure's order.", "Our list of phases has no other structure of this formula, so none was compared.", "Tm is calculated as trivalent, with its 4f electrons held in the core, so their moment and levels are left out. Its PAW file is pslibrary's, regenerated with an added f projector that was set by agreement with VASP.", "Holding 4f in the core leaves false steps in formation energy from one lanthanide to the next. In our tests against measurement, and relative to La₂O₃, the sesquioxides in plain r²SCAN are bound too weakly by 0.4 eV for each Pr, 0.25 for Nd and 0.1 for Sm, and too strongly by up to 0.1 for Tb to Er and 0.2 for Tm. Gd's and Lu's, with 4f in the valence, are 0.15 and 0.2 too weak on that scale. The steps are smaller in alloys. The energy above the hull mostly cancels these steps. A frozen 4f shell overstates the lanthanides' contraction. In our r²SCAN tests against measured cells, insulators' volumes were typically 2% too large with Pr or Nd and 1 to 2% too small with Dy to Tm, against 0.5% too large with Y, La or Lu. Tm's empty 4f level may really lie below the conduction band, and narrow the gap.", "The gap in r²SCAN is usually too narrow, unless a real 4f level lies inside it.", "Its values with spin–orbit coupling are our DFT code's without it, plus the changes that VASP finds in r²SCAN, since our DFT code can't add it with our PAW files that hold 4f electrons in the core."], "structure": {"cell": {"a": 12.823, "b": 13.967, "c": 10.618, "beta": 123.99}, "sites": [["Tm", "4e", 0, 0.1265, 0.25], ["Tm", "4e", 0, 0.6701, 0.25], ["Mo", "8f", 0.1527, 0.1071, 0.0262], ["Mo", "8f", 0.246, 0.1883, 0.6947], ["Sb", "8f", 0.1353, 0.4807, 0.5333], ["O", "8f", 0.0183, 0.4408, 0.6019], ["O", "8f", 0.0814, 0.0134, 0.898], ["O", "8f", 0.082, 0.2154, 0.931], ["O", "8f", 0.1151, 0.2632, 0.2693], ["O", "8f", 0.1311, 0.0889, 0.1749], ["O", "8f", 0.1399, 0.1662, 0.5008], ["O", "8f", 0.1779, 0.2704, 0.7539], ["O", "8f", 0.1864, 0.4084, 0.9215], ["O", "8f", 0.2163, 0.4245, 0.2034]], "relaxed_in": "r²SCAN", "before_relaxation": {"source": "a calculated one from the Materials Project", "space_group": "C2/c", "cell": {"a": 12.998, "b": 14.218, "c": 10.763, "beta": 123.77}, "sites": [["Tm", "4e", 0, 0.1264, 0.25], ["Tm", "4e", 0, 0.6709, 0.25], ["Mo", "8f", 0.1525, 0.1068, 0.0258], ["Mo", "8f", 0.2459, 0.1876, 0.6933], ["Sb", "8f", 0.135, 0.4819, 0.5341], ["O", "8f", 0.0177, 0.4402, 0.6016], ["O", "8f", 0.081, 0.013, 0.8979], ["O", "8f", 0.0825, 0.215, 0.9297], ["O", "8f", 0.1147, 0.2632, 0.2697], ["O", "8f", 0.1305, 0.0895, 0.1753], ["O", "8f", 0.1412, 0.1639, 0.4994], ["O", "8f", 0.1755, 0.2692, 0.7504], ["O", "8f", 0.1856, 0.4078, 0.9197], ["O", "8f", 0.2154, 0.4241, 0.2028]]}}, "values": {"formation_energy_eV_per_atom": -2.401, "energy_above_hull_meV_per_atom": 0, "band_gap_eV": 3.42, "gap_is_direct": false, "least_direct_gap_eV": 3.47, "density_g_per_cm3": 5.28, "volume_Å3_per_atom": 15.16, "magnetic_order_without_4f_moments": "none", "formation_energy_with_spin_orbit_eV_per_atom": -2.394, "band_gap_with_spin_orbit_eV": 3.41, "least_direct_gap_with_spin_orbit_eV": 3.46, "dimensions_of_bonding": 3, "is_polar": false, "nearest_neighbours_Å": {"Mo–O": 1.73, "Sb–O": 2.0, "Tm–O": 2.26}, "neighbours": {"Tm1 and Tm2": "8 O at 2.26 to 2.41 Å", "Mo1 and Mo2": "4 O at 1.73 to 1.82 Å [MoO₄ tetrahedron, angles 99 to 115°]", "Sb": "4 O (2 at 2.00, 1 at 2.08 and 1 at 2.26 Å) [SbO₄, all to one side, with angles of 73 to 148°]", "O1": "2 Sb at 2.00 and 2.08 Å (102° apart) and 1 Tm at 2.31 Å", "O2, O3, O4, O5, O6 and O7": "1 Mo at 1.73 to 1.77 Å and 1 Tm at 2.26 to 2.41 Å", "O8": "1 Mo at 1.82 Å, 1 Sb at 2.26 Å and 1 Tm at 2.32 Å", "O9": "1 Mo at 1.82 Å and 1 Sb at 2.00 Å (Mo–O–Sb 161°)"}, "shortest_distances_of_other_pairs_Å": {"Sb–Sb": 3.18, "Mo–Sb": 3.58, "Tm–Sb": 3.64, "Mo–Mo": 3.79, "Tm–Mo": 3.8}, "lowest_mixture_of_other_formulas": [{"formula": "Tm2Mo3O12", "space_group": "C2/c", "share_of_atoms": 0.654, "formation_energy_eV_per_atom": -2.752, "structure_is_by_analogy": true}, {"formula": "MoSb2O6", "space_group": "P-1", "share_of_atoms": 0.346, "formation_energy_eV_per_atom": -1.727, "structure_is_from": "the Materials Project"}], "energy_above_that_mixture_meV_per_atom": -3}, "notes_on_the_results": {"notes": ["Through its 8 O, Tm1 shares corners with 8 Mo. Through its 8 O, Tm2 shares edges with 2 Sb, and corners with 6 Mo and 2 Sb. Through its 4 O, Mo1 shares corners with 4 Tm and 1 Sb. Through its 4 O, Mo2 shares corners with 3 Tm and 1 Sb. Through its 4 O, Sb shares edges with 1 Tm and 1 Sb, and corners with 1 Tm and 2 Mo.", "The formation energy is relative to hcp Tm (taken without spin, though weak 5d moments would lower that metal by about 25 meV per atom in r²SCAN with 4f frozen), bcc Mo, rhombohedral Sb and O₂ molecules.", "The relaxed crystal is itself among the listed phases, one from the Materials Project, and the Materials Project or the COD lists a sample in its space group.", "No moments survive from a start with parallel spins.", "The band gap is indirect, from Γ to a point near k = (0.41, 0, 0.06). At their nearest, the two edges' k-points lie 0.27 Å⁻¹ apart. The least direct gap lies at a point near k = (0.33, 0, 0.09). Here k is in the reciprocal axes of the conventional cell.", "In VASP's r²SCAN, the gap with spin–orbit coupling is 3.40 eV, against 3.41 eV without it."]}, "run_times": {"relaxation_and_ground_state": ["The learned potential PET-OMat, first guess at the structure, which DFT may not use (52 atoms): 11 s on 4 vCPUs (Intel Xeon).", "Our DFT code, r²SCAN single point, 2 runs (52 atoms): 27 s (18 k-points, spin-polarised) and 30 s (60 k-points) on 16 vCPUs (AMD EPYC).", "Our DFT code, r²SCAN relaxation (52 atoms, 18 k-points, 8 steps): 29 s on 16 vCPUs (AMD EPYC).", "Our DFT code, r²SCAN single point with band energies, 2 runs (52 atoms, 18 k-points): 23 s (bands at 16 k-points) and 50 s (bands at 59 k-points) on 16 vCPUs (AMD EPYC)."]}}